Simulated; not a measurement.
{"fragment": "F", "formula": "F", "face": "CoSi₂(110)", "about": "Part of a network of reactions for the thermal atomic layer deposition of CoSi2 on itself. The slab was cut from the crystal at rev-vdW-DF2's lattice (a = 5.349 Å), and is 7.6 Å thick, with its lowest 60% of atoms held and Co and Si outermost. In rev-vdW-DF2 its surface energy is 16% above that of the lowest face that was tried, (111), at chemical potentials midway between those of the film's equilibria with its two neighbouring solids. In rev-vdW-DF2's tests of this slab with Cl, CO and an adatom, a finer k-mesh than the energies' moved an energy of adsorption by up to 0.03 eV (1.8%), a wider cell (where the site was the same) by 0.02 eV (1.3%), and more held layers by 0.03 eV (1.8%), where the percentages are of those energies' mean size.", "method": "Plane-wave PAW DFT. rev-vdW-DF2 made the structures and vibrations, from starts that learned potentials proposed, and r²SCAN+rVV10, optB88-vdW and RPBE are single points on those structures. optB88-vdW is close kin to rev-vdW-DF2, so their agreement shows little, and RPBE has no dispersion, so it binds large fragments too weakly. A star marks what is adsorbed. Each fragment is alone in its cell on a clean face, where a film that grows is crowded and rough. Energies are electronic, with no zero-point energy unless they say so. The slab is Co30Si60, with its lowest 54 atoms held, in a cell of 1.21 nm² by 22.5 Å, with a dipole correction. Its k-mesh is 2×2 shifted for structures and 3×3 shifted for energies, which are extrapolated from a Gaussian smearing of 0.2 eV. Each energy had a search for lower electronic states. rev-vdW-DF2's also tested for a magnet, and the other methods have spin only where it found one. Free molecules and solids were relaxed in rev-vdW-DF2 too, in cells and meshes of their own, and each method has one cutoff for them and the slab. Atoms count as bonded within 1.22 times the sum of their covalent radii plus 0.1 Å, and hollows of different stacking aren't told apart. Wavenumbers are with the slab held still, so by the reduced mass the stretch of a bond to one of its atoms is too low, by up to about half where that atom is much the lighter.", "search": "The learned potential PET-MAD relaxed 32 starts, which were made by docking it at random sites. Another learned potential relaxed 48 more starts. DFT relaxed 2 of the proposed structures.", "known_errors": ["Against 9 binding energies of H, O and small molecules on Ru, Rh and Ir, derived from measurements, the mean absolute error was 0.33 eV (29% of the mean size) in rev-vdW-DF2, 0.49 (43%) in r²SCAN+rVV10, 0.33 (29%) in optB88-vdW and 0.29 (25%) in RPBE. In rev-vdW-DF2, all of them were too strong. RPBE's error is mostly that of NH₃ and two alkanes, which it binds too weakly or not at all. In rev-vdW-DF2, 7 differences between them of over 0.2 eV (0.61 on average) were 25% off, and 100% had the right sign. So rev-vdW-DF2 missed our pass mark (0.2 eV and 25%, with differences under 50% off and 85% right in sign). Trends between faces are barely tested. No measured case had a halogen, a precursor or a large ligand, or was on Mo or a compound.", "A random 75 early fragments were searched again, about three times as hard and from another seed. In rev-vdW-DF2 that found a state over 0.1 eV lower (3% of a mean formation energy) in 6 of them, by at most 0.8 eV. The larger ones among them had had about 50 to 65 starts on PET-MAD, where later ones have 112."], "adsorption_energy_eV": {"reaction": "F(g) → F*", "unpaired_electrons_in_the_gas": 1, "rev-vdW-DF2": -5.08, "r²SCAN+rVV10": -4.98, "optB88-vdW": -5.07, "RPBE": -4.6, "range": "0.48 eV, 10% of their mean size (0.10 eV without RPBE)", "signs": "agree"}, "formation_energy_eV": {"reaction": "HF(g) → F* + 0.5 H2(g)", "rev-vdW-DF2": -1.18, "r²SCAN+rVV10": -1.3, "optB88-vdW": -1.28, "RPBE": -0.92, "range": "0.38 eV, 32% of their mean size (0.12 eV without RPBE)", "signs": "agree"}, "desorption": {"about": "Whole, by detailed balance with an ideal gas, assuming that every collision sticks with no barrier, on 15 sites a nm². It may react sooner. The adsorbate's atoms vibrate harmonically on a rigid slab, with imaginary modes and those under 50 cm⁻¹ raised to that, which understates the entropy of what is loosely bound.", "°C": [200, 300, 400], "rev-vdW-DF2_zero_point_change_on_adsorbing_eV": 0.05, "free_energy_of_adsorption_at_10_Pa_eV": {"rev-vdW-DF2": [-4.07, -3.86, -3.65], "r²SCAN+rVV10": [-3.97, -3.76, -3.55], "optB88-vdW": [-4.06, -3.86, -3.65], "RPBE": [-3.6, -3.39, -3.18]}, "log10_rate_constant_per_s": {"rev-vdW-DF2": [-39.0, -29.7, -23.2], "r²SCAN+rVV10": [-38.0, -28.8, -22.4], "optB88-vdW": [-39.0, -29.7, -23.1], "RPBE": [-34.0, -25.6, -19.6], "range": [5.0, 4.1, 3.6], "range_without_RPBE": [1.0, 0.9, 0.8]}}, "in_rev-vdW-DF2": {"bonded": "F to 1 Si", "bonds_to_the_slab_Å": {"F1–Si(s)": [1.65]}, "bader_charge_e": -0.87, "work_function_eV": {"clean": 5.09, "with_it": 5.24}, "largest_move_of_a_slab_atom_Å": 0.22, "wavenumbers_cm-1": "109 133 572", "structure_Å": "F1 0.00 0.00 1.51; Si(s) -0.63 -0.22 0.01"}, "run_times": ["a search for a fragment's poses with the learned potential PET-MAD (91 atoms): 117 s on 16 vCPUs (Intel Xeon).", "relaxations with a learned potential, and not DFT (91 atoms): 6 s on one shared H100.", "rev-vdW-DF2 relaxation of a slab, 3 runs (90 to 91 atoms): 25 to 84 s each on 16 vCPUs (AMD EPYC).", "rev-vdW-DF2 single point on a slab, with a search for lower electronic states, 3 runs (90 to 91 atoms): 28 to 309 s each on 16 vCPUs (AMD EPYC, Intel Xeon).", "r²SCAN+rVV10 single point on a slab, with a search for lower electronic states, 2 runs (90 to 91 atoms): 234 to 280 s each on 16 vCPUs (Intel Xeon).", "optB88-vdW single point on a slab, with a search for lower electronic states, 2 runs (90 to 91 atoms): 46 to 54 s each on 16 vCPUs (Intel Xeon).", "RPBE single point on a slab, with a search for lower electronic states, 2 runs (90 to 91 atoms): 50 to 66 s each on 16 vCPUs (Intel Xeon).", "rev-vdW-DF2 force constants of an adsorbate by finite differences in the DFT code (91 atoms): 87 s on 16 vCPUs (Intel Xeon)."]}